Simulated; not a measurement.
{"formula": "La2Ce2H9", "space_group": "I4/mmm", "property": "orbital make-up of the electronic states", "method": {"name": "r²SCAN, with Löwdin's projections of the states", "program": "our DFT code", "known_error": "In our tests on 61 crystals, our DFT code and VASP agreed within 0.05 eV on a centre and 1 point on a share nine times in ten, but another choice of orbitals often changes a share by 10 to 60% of itself, and typically moves a centre by 0.1 eV, or by 0.3 for an early metal's d and 0.7 for a metal's p."}, "notes": ["Our DFT code projects the states on free atoms' orbitals, made orthogonal by Löwdin's method, and our own script averages over energy, so counts and shares are approximate.", "A shell's centre is the mean energy of the middle 80% of its filled states, over all its element's atoms, and its marks are the means around their 10% and 90% points. Its count includes its share of the bonds, so a formally empty shell has one too.", "Energies are from the Fermi level, and states are counted down to −12 eV, or −17 for La 5d and Ce 5d. A shell may have gaps between its marks, so its centre is a mean and needn't be a level. Weight in a distant band can pull a mark far out, and the centre too.", "Densities of states are of both spins, and are converged to about 5%, except beside narrow peaks and in dips. Those at the Fermi level are averaged over about 0.1 eV, so beside a steep edge they take in its tail.", "The rest of the states lies in shells that aren't named, such as most elements' outer s, or in no orbital, as between the atoms. Most metals' empty p shells aren't projected on, so their neighbours' counts and shares take in part of that weight.", "The d shells of La and Ce are wide enough to take in part of the neighbours' states, so their weight in the filled states and at the Fermi level can be too high.", "The f shell of La is empty in the free atom, so its count is mixed in from other states, and its weight in the filled states and at the Fermi level depends much on the projection.", "These states are calculated without spin–orbit coupling, which would split Ce 4f.", "The remaining notes are on the crystal's structure and ground state.", "r²SCAN leaves the 4f electron of trivalent Ce at the Fermi level, which can make an insulator a metal. A partly filled 4f shell has several states in r²SCAN, and a calculation can end in one that is up to 0.1 eV per atom above the lowest.", "r²SCAN can give a metal moments that are too large, or that the real one lacks, and can choose the wrong order."], "caution": "The crystal's structure or ground state is in some doubt; see the notes after the results.", "structure": {"cell": {"a": 5.577, "c": 11.243}, "sites": [["La", "4c", 0, 0.5, 0], ["Ce", "4e", 0, 0, 0.2451], ["H", "2a", 0, 0, 0], ["H", "16m", 0.2412, 0.2412, 0.3708]], "relaxed_in": "r²SCAN", "starting_structure": "a calculated one from the Open Quantum Materials Database"}, "values": {"filled_shells": {"La 5d": {"electrons_per_atom": 1.9, "centre_eV": -3.37, "lower_mark_eV": -5.2, "upper_mark_eV": -0.3}, "La 4f": {"electrons_per_atom": 0.2, "centre_eV": -3.15, "lower_mark_eV": -4.5, "upper_mark_eV": -0.3}, "Ce 5d": {"electrons_per_atom": 1.9, "centre_eV": -3.2, "lower_mark_eV": -5.2, "upper_mark_eV": -0.3}, "Ce 4f": {"electrons_per_atom": 1.2, "centre_eV": -0.28, "lower_mark_eV": -1.9, "upper_mark_eV": -0.2}, "H 1s": {"electrons_per_atom": 1.1, "centre_eV": -4.32, "lower_mark_eV": -5.5, "upper_mark_eV": -3.3}}, "states_at_the_fermi_level_per_eV_per_atom": 0.22, "mean_states_per_eV_per_atom_in_ranges_from_the_fermi_level": {"−1.5 to 0 eV": 0.25, "−0.3 to 0 eV": 0.67, "0 to 0.3 eV": 0.22, "0 to 1.5 eV": 0.75}, "shares_at_the_fermi_level_percent": {"La 5d": 37, "Ce 5d": 37, "Ce 4f": 14, "La 4f": 4, "H 1s": 2, "the rest": 7}, "states_at_the_fermi_level_per_eV_per_atom_of_its_element": {"La 5d": 0.53, "La 4f": 0.055, "Ce 5d": 0.52, "Ce 4f": 0.21, "H 1s": 0.005}}, "ground_state": {"method": "r²SCAN", "program": "our DFT code", "energy_above_hull_meV_per_atom": 0, "magnetic_order": "ferromagnetic", "kind_of_order_is_decided_in_this_method": false}, "notes_on_the_results": {"notes": ["Within 1.5 eV of the Fermi level the density of states, per eV and atom and averaged over about 0.1 eV, is highest (2.74) at the upper end of that range. Within 1.5 eV of the Fermi level it is lowest (0.018) at the lower end of that range.", "The remaining notes are on the crystal's structure and ground state.", "The magnetic order is undecided, since the lowest states are too close to rank with confidence."]}, "run_times": {"this_property": ["Our DFT code, r²SCAN single point with density of states (26 atoms, 7×7×7 k-mesh, 13×13×13 k-mesh for the density of states, spin-polarised): 8.3 min on 16 vCPUs (Intel Xeon)."]}}